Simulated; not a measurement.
{"formula": "Li2O", "space_group": "Fm-3m", "property": "a first look at the mean thermal expansion and, from orthorhombic up, each axis's", "method": {"name": "quasi-harmonic phonons in a learned potential, starting from the crystal as relaxed in r²SCAN", "program": "the learned potential PET-OMAD", "settings": {"potential": "PET-OMAD"}, "run_in": "PET-OMAD", "by_quantity": ["bulk modulus: PET-OMAD, Reuss's bound at 300 K, on a structure that the potential relaxed and DFT didn't", "Grüneisen parameter, linear thermal expansion: PET-OMAD, quasi-harmonic to first order, on a structure that the potential relaxed and DFT didn't, at 300 K", "heat capacity: PET-OMAD, quasi-harmonic to first order, at constant pressure, on a structure that the potential relaxed and DFT didn't, at 300 K"], "in_general": "The potential, not DFT, relaxes the crystal, whose phonons are calculated with it pulled and pushed. Grüneisen's relation gives the expansion, at the volume of 0 K. A potential's phonons can change erratically with strain. Which axis expands most is often wrong. The potential gives the forces and stresses. Our own scripts relax the crystal and take its compliance and force constants by finite differences, phonopy interpolates those, and the scripts sum over the modes.", "caveats": ["This first-order formula was chosen here over the full quasi-harmonic one because it matched measured expansions better, and this crystal may have been among those compared."]}, "structure": {"cell": {"a": 4.573}, "sites": [["Li", "8c", 0.25, 0.25, 0.25], ["O", "4a", 0, 0, 0]], "relaxed_in": "r²SCAN", "starting_structure": "a measured one from the Crystallography Open Database"}, "values": {"mean_linear_thermal_expansion_at_300_K_by_a_learned_potential_in_10⁻⁶/K": 23.1, "mean_linear_thermal_expansion_from_300_to_1000_K_by_a_learned_potential_in_10⁻⁶/K": null, "mean_Grüneisen_parameter_at_300_K_by_a_learned_potential": 1.43, "thermal_pressure_coefficient_at_300_K_by_a_learned_potential_in_MPa/K": 5.15, "Reuss_bulk_modulus_at_300_K_by_a_learned_potential_in_GPa": "71.8 (and 81.3 at 0 K without vibrations)", "heat_capacity_at_constant_pressure_at_300_K_by_a_learned_potential_in_J/(K·mol_of_atoms)": 18.4, "thermal_expansion_along_a_at_300_K_by_a_learned_potential_in_10⁻⁶/K": 23.1, "thermal_expansion_along_b_at_300_K_by_a_learned_potential_in_10⁻⁶/K": 23.1, "thermal_expansion_along_c_at_300_K_by_a_learned_potential_in_10⁻⁶/K": 23.1}, "notes_on_the_results": {"notes": ["Thermal expansion, quasi-harmonic to first order, in the learned potential PET-OMAD, which learned PBEsol. The potential itself relaxed the crystal, to 7.98 Å³ per atom, and every value here is for that structure, which DFT didn't relax. The phonons are on a dense mesh, with the crystal pulled and pushed a little. It leaves out electrons, spins, defects, melting and other changes of phase, and any anharmonicity beyond the modes' shift with strain.", "At 300 K the mean linear coefficient is 23.1 × 10⁻⁶/K. The mean coefficient is 5.2 at 100 K, 16.8 at 200 K, 26.2 at 400 K, 27.9 at 500 K and 29.5 at 700 K. By 1000 K its mean length has changed by over 1.7%, beyond which this first-order theory isn't trusted. At face value, and if the crystal stays solid, it gives an average of 28.5 from 300 to 1000 K, which isn't counted as a result. The modes and the stiffness are kept as at 0 K, so a real crystal's coefficient usually rises further when hot.", "At 300 K the coefficient is the mean Grüneisen parameter, 1.43, times the heat capacity, 3.60 J/(K cm³), over three times the bulk modulus, 74.4 GPa by Reuss's bound, all at the volume that zero-point motion gives at 0 K. The first two multiply to the thermal pressure coefficient, by which the pressure rises at fixed volume: 5.15 MPa/K.", "The lowest third of the modes, at 269 cm⁻¹ on average and with 56% of their kinetic energy on Li, have a Grüneisen parameter of 1.52, and add 9.9 × 10⁻⁶/K to the mean coefficient. For the middle third (411 cm⁻¹, 51% on Li) those are 1.58 and 8.7, and for the highest (579 cm⁻¹, 93% on Li) 1.08 and 4.5.", "Zero-point motion changes the static crystal's volume by +2.64%, and warming to 300 K by a further +1.00%. That takes the bulk modulus from the static crystal's 81.3 GPa to 71.8. The heat capacity at 300 K is 17.8 J/(K·mol of atoms) at constant volume, and 18.4 at constant pressure."]}, "run_times": {"this_calculation": ["The learned potential PET-OMAD, relaxation (3 atoms): 12 s on 4 vCPUs (AMD EPYC).", "The learned potential PET-OMAD, relaxation, and quasi-harmonic phonons in supercells (3-atom unit cell): 35 s on 4 vCPUs (AMD EPYC).", "Together these used 3.1 vCPU-minutes."]}}